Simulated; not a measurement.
{"material": "amorphous SiO₂/largely crystalline HfO₂ with an oxide layer of 50% Be and 50% Ho, at 10.9×10¹⁴ cations/cm²", "family": "thinner and thicker dipole layers between amorphous silica and largely crystalline hafnia", "design": {"dopant": "Ho", "codopant": "Be", "share": 50, "cations": 12}, "added_cations_1e14_per_cm2": {"Be": 5.44, "Ho": 5.44}, "method": "Learned potentials made this structure. NEP89 quenched the two films, and PET-MAD relaxed them, and then, with every mass set to 25 u, melted the middle of the stack at 5000 K, held it at 3200 K for 4.5 ps, cooled it to 1400 K in 9 ps and then to 100 K, and relaxed it. r²SCAN in our DFT code at 500 eV (PAW, Γ point, dipole correction) then relaxed it for up to 12 steps, towards 0.12 eV/Å. Atoms tagged 0 stayed where the potentials put them, and those tagged 2 moved as one body. The undoped stacks' and crystalline oxides' values were calculated beforehand in our DFT code, with the same PAW files. A threshold shift is the vacuum step of a blank, which is the same stack with a layer of HfO₂, less this stack's. The learned potential is poor for open 4f shells, so it melted Y in place of Ho, and only the DFT relaxation tells the two apart. There Ho is trivalent, with its 4f electrons held in the core, so their levels are left out of the gap. The blank's layer has as many cations as this one. What HSE06 adds to the blank is taken from a blank with eight. No cell was tested for whether bonds still join the silica to the hafnia.", "check_against_measurements": "At this dose the method failed its check. With La, Al and Y, mean shifts from the blank were 0.37 V off, where predicting no shift gives 0.29, though the three came out in the measured order. From the stack with no layer, which wasn't the check's zero, they were 0.20 V off. The measured values were interpolated or scaled from other doses, and the other elements and quantities are unchecked at this one. No measured shift was compared for Be. No measured shift was compared for Ho.", "limits": "There is no silicon channel, gate metal or fixed charge, and the layer was put at the interface by hand. The potentials have no explicit long-range electrostatics. PET-MAD's energies favour large dipoles more than r²SCAN's do, so it probably exaggerates differences between layers. The slab's free faces can set its gap. The melt's height is fixed by an assumed volume for each oxide, which the added thickness mostly repeats.", "note": "This is one small glass. Its step scatters from glass to glass by 0.6 to 1.2 V, depending on the layer, so only the mean of many is a prediction. A state's shares are as our DFT code divides it among the atoms, and another division would give other shares.", "caution": "Some of these results are doubtful; see the notes after them.", "zero_of_the_shifts": "The blank only adds HfO₂ to HfO₂, which should shift nothing, yet its vacuum step lies 0.41 ± 0.05 V from that of the stack with no layer, for an unknown cause. So the zero of these shifts is unsure by about that much, and those from the blank were mostly more negative than the measured ones. This layer's mean shift is negative from the blank and positive from the stack with no layer, so the calculation doesn't show which way it moves a threshold.", "threshold_shift_of_all_cells_V": {"mean": -0.375, "standard_error": 0.075, "cells": 128, "mean_from_the_stack_with_no_layer": 0.035}, "r2SCAN": {"vacuum_step_hafnia_less_silica_eV": -1.268, "slab_gap_eV": 4.479, "highest_filled_state_shares": {"Si": 0.0, "O": 0.93, "Hf": 0.01, "Ho": 0.04, "Be": 0.01}, "lowest_empty_state_shares": {"Si": 0.0, "O": 0.41, "Hf": 0.59, "Ho": 0.0, "Be": 0.0}, "threshold_shift_V": -0.185, "largest_force_left_eV_per_angstrom": 0.095, "dopants": {"Be": {"effective_coordination_number": 2.93, "oxygen_bond_angstrom": 1.547, "share_of_its_oxygens_on_Si": 0.6, "share_of_its_oxygens_on_Hf": 0.13}, "Ho": {"effective_coordination_number": 4.98, "oxygen_bond_angstrom": 2.246, "share_of_its_oxygens_on_Si": 0.5, "share_of_its_oxygens_on_Hf": 0.32}}, "Si_O_Si_bridges": 41, "oxygens_on_one_Si": 14, "O_O_bonds": 0}, "structure_from_the_learned_potentials": {"cell_angstrom": [10.5, 10.5, 29.0], "elements": "Si O Si O O O O O O Si O O Si O O O Si O O O Si O O O Si O O O O O Si O Si Si Si Si Si Si O O O O O Si Si O O O Si O O Si O Si Si O O Si O Si O O O O Si O O O O O Si O O O O Hf O O O O Hf O O Hf O Hf Hf O O O O O Hf O Hf O Hf O Hf Hf Hf O Hf O Hf O Hf O Hf O O Hf O O Hf O Hf O O O O O O Hf Hf Hf Hf O O O O Hf O O O O O O O O O Hf O O Ho O Ho Be O Be O Ho O Ho O Be Be O O O O O O O Ho Be O O Be O Ho", "tags": "110101100111101110000000111110101111000111001001001010011001101110010001122221121222121211112112111212122211222112112211121112211222222211112212111111111111111111111111111", "positions_angstrom": [[9.088, 4.972, 12.615], [4.759, 10.388, 15.338], [9.562, 9.841, 6.353], [0.002, 8.474, 11.858], [8.583, 8.67, 5.745], [9.695, 4.514, 11.166], [8.336, 8.907, 13.48], [3.155, 3.699, 7.908], [9.185, 4.072, 5.648], [5.546, 4.987, 10.3], [10.39, 2.047, 11.439], [2.484, 10.403, 12.523], [7.323, 7.574, 9.568], [2.905, 9.26, 7.641], [3.674, 8.42, 10.115], [5.906, 3.505, 9.716], [2.535, 9.256, 9.254], [1.441, 1.63, 7.344], [7.373, 2.01, 5.828], [2.531, 6.176, 7.358], [7.741, 3.559, 6.279], [5.068, 5.57, 7.638], [2.299, 7.861, 5.418], [6.284, 1.317, 8.099], [3.294, 0.681, 11.286], [1.209, 3.227, 9.618], [9.586, 10.333, 10.246], [6.716, 6.081, 9.886], [8.422, 0.793, 12.474], [8.574, 0.166, 7.37], [8.594, 0.011, 13.889], [7.752, 3.458, 7.935], [4.934, 8.9, 11.109], [6.971, 2.525, 9.014], [2.326, 2.706, 15.594], [9.087, 1.155, 11.049], [7.122, 0.737, 6.843], [2.515, 6.272, 5.74], [0.587, 4.054, 7.364], [2.553, 0.258, 9.873], [3.403, 2.231, 11.493], [4.0, 5.384, 9.786], [2.121, 0.061, 5.44], [1.067, 1.28, 5.775], [9.556, 7.913, 13.056], [4.037, 5.784, 5.264], [10.129, 0.573, 5.44], [1.037, 8.624, 9.512], [3.575, 5.255, 8.192], [0.416, 9.106, 6.865], [0.872, 2.912, 16.357], [7.108, 8.424, 6.444], [8.784, 6.57, 12.613], [5.492, 5.781, 6.077], [1.964, 9.177, 6.315], [5.447, 4.773, 11.915], [3.119, 4.071, 15.267], [1.657, 3.068, 8.08], [7.347, 8.009, 8.003], [0.496, 3.498, 11.036], [8.907, 7.791, 9.943], [6.373, 9.893, 6.284], [4.77, 8.304, 12.621], [1.55, 4.223, 12.034], [10.128, 8.811, 10.307], [0.985, 2.749, 5.066], [1.237, 5.369, 5.192], [8.007, 1.933, 10.117], [6.233, 7.219, 5.811], [6.572, 4.59, 5.751], [0.334, 4.105, 5.763], [0.152, 7.822, 14.228], [9.399, 1.663, 18.32], [2.351, 8.184, 22.114], [0.588, 3.251, 23.929], [4.1, 7.07, 22.4], [5.845, 5.664, 21.915], [0.573, 1.558, 20.306], [4.207, 1.554, 20.202], [7.604, 0.444, 23.866], [5.885, 0.195, 19.686], [4.096, 3.255, 23.927], [0.594, 0.442, 23.872], [4.093, 1.82, 22.402], [0.39, 9.571, 19.605], [0.6, 7.068, 22.407], [9.34, 5.581, 19.752], [7.591, 3.253, 23.925], [7.528, 6.791, 20.219], [5.676, 6.719, 18.305], [7.303, 0.267, 14.805], [2.283, 6.086, 13.699], [9.342, 4.403, 23.502], [2.451, 4.091, 18.161], [5.856, 5.362, 19.799], [2.338, 0.407, 21.917], [9.308, 0.363, 19.834], [4.792, 0.012, 11.211], [7.598, 2.902, 18.367], [2.341, 4.402, 23.502], [2.296, 0.118, 19.807], [5.843, 2.935, 22.107], [0.725, 7.996, 18.364], [4.092, 5.694, 23.868], [0.589, 1.817, 22.4], [4.106, 8.503, 23.929], [7.342, 7.94, 18.213], [2.47, 6.763, 18.205], [5.844, 4.404, 23.496], [7.599, 8.503, 23.927], [5.85, 8.187, 22.105], [4.1, 8.123, 18.737], [5.744, 3.978, 18.225], [9.342, 5.663, 21.921], [2.367, 5.398, 19.809], [9.473, 4.244, 18.085], [9.352, 9.656, 23.498], [9.353, 8.185, 22.113], [0.679, 6.825, 20.186], [7.664, 4.315, 19.864], [9.304, 7.139, 18.395], [0.604, 8.5, 23.934], [5.669, 9.269, 18.189], [4.076, 2.811, 18.606], [0.65, 2.864, 18.588], [7.595, 1.819, 22.396], [5.852, 9.652, 23.497], [7.801, 9.603, 19.411], [4.113, 9.561, 20.156], [5.847, 0.41, 21.915], [7.59, 5.696, 23.874], [7.599, 7.07, 22.401], [4.096, 0.444, 23.87], [2.341, 2.931, 22.117], [9.348, 0.41, 21.91], [2.336, 5.659, 21.919], [2.282, 1.586, 18.512], [4.076, 4.248, 20.1], [4.044, 6.802, 20.296], [5.885, 1.514, 18.096], [0.594, 5.692, 23.879], [2.351, 9.653, 23.502], [7.534, 1.558, 20.214], [9.342, 2.938, 22.109], [5.959, 1.804, 15.548], [7.746, 3.057, 16.364], [2.655, 5.978, 16.031], [1.974, 0.63, 13.781], [7.353, 7.945, 16.286], [6.363, 3.956, 12.975], [0.61, 4.302, 20.011], [5.978, 8.728, 14.825], [3.48, 1.795, 16.35], [3.593, 3.746, 12.925], [10.044, 0.18, 14.56], [0.04, 7.501, 15.714], [3.386, 0.266, 15.774], [6.371, 8.565, 10.436], [5.498, 3.078, 13.877], [2.127, 2.112, 14.093], [0.44, 6.156, 16.302], [10.265, 4.824, 13.772], [2.466, 9.262, 18.246], [3.893, 7.66, 15.366], [9.601, 4.229, 15.873], [1.179, 5.186, 13.201], [7.848, 4.16, 13.172], [2.048, 10.182, 15.084], [0.515, 9.899, 15.465], [0.209, 8.807, 16.559], [2.747, 8.251, 13.605]]}, "structure_after_r2SCAN": {"cell_angstrom": [10.5, 10.5, 29.0], "elements": "Si O Si O O O O O O Si O O Si O O O Si O O O Si O O O Si O O O O O Si O Si Si Si Si Si Si O O O O O Si Si O O O Si O O Si O Si Si O O Si O Si O O O O Si O O O O O Si O O O O Hf O O O O Hf O O Hf O Hf Hf O O O O O Hf O Hf O Hf O Hf Hf Hf O Hf O Hf O Hf O Hf O O Hf O O Hf O Hf O O O O O O Hf Hf Hf Hf O O O O Hf O O O O O O O O O Hf O O Ho O Ho Be O Be O Ho O Ho O Be Be O O O O O O O Ho Be O O Be O Ho", "tags": "110101100111101110000000111110101111000111001001001010011001101110010001122221121222121211112112111212122211222112112211121112211222222211112212111111111111111111111111111", "positions_angstrom": [[9.012, 4.936, 12.479], [4.531, 10.313, 15.108], [9.562, 9.841, 6.353], [-0.061, 8.482, 11.805], [8.583, 8.67, 5.745], [9.611, 4.427, 11.047], [8.166, 8.84, 13.268], [3.155, 3.699, 7.908], [9.185, 4.072, 5.648], [5.539, 4.992, 10.274], [10.351, 2.0, 11.446], [2.442, 10.344, 12.392], [7.321, 7.559, 9.556], [2.905, 9.26, 7.641], [3.659, 8.402, 10.099], [5.88, 3.507, 9.693], [2.53, 9.247, 9.239], [1.441, 1.63, 7.344], [7.373, 2.01, 5.828], [2.531, 6.176, 7.358], [7.741, 3.559, 6.279], [5.068, 5.57, 7.638], [2.299, 7.861, 5.418], [6.284, 1.317, 8.099], [3.295, 0.66, 11.219], [1.174, 3.152, 9.599], [9.558, 10.332, 10.177], [6.723, 6.059, 9.857], [8.288, 0.771, 12.375], [8.574, 0.166, 7.37], [8.403, -0.083, 13.748], [7.752, 3.458, 7.935], [4.918, 8.87, 11.091], [6.954, 2.533, 8.999], [2.125, 2.662, 15.333], [9.045, 1.134, 11.002], [7.122, 0.737, 6.843], [2.515, 6.272, 5.74], [0.587, 4.054, 7.364], [2.571, 0.263, 9.799], [3.408, 2.21, 11.415], [3.988, 5.394, 9.784], [2.121, 0.061, 5.44], [1.067, 1.28, 5.775], [9.42, 7.866, 12.911], [4.037, 5.784, 5.264], [10.129, 0.573, 5.44], [1.03, 8.624, 9.482], [3.575, 5.255, 8.192], [0.416, 9.106, 6.865], [0.668, 2.864, 16.087], [7.108, 8.424, 6.444], [8.686, 6.521, 12.403], [5.492, 5.781, 6.077], [1.964, 9.177, 6.315], [5.427, 4.786, 11.886], [2.903, 4.031, 14.996], [1.657, 3.068, 8.08], [7.347, 8.009, 8.003], [0.441, 3.444, 10.992], [8.91, 7.775, 9.888], [6.373, 9.893, 6.284], [4.725, 8.265, 12.599], [1.504, 4.229, 11.93], [10.111, 8.816, 10.251], [0.985, 2.749, 5.066], [1.237, 5.369, 5.192], [8.004, 1.954, 10.079], [6.233, 7.219, 5.811], [6.572, 4.59, 5.751], [0.334, 4.105, 5.763], [-0.048, 7.745, 14.119], [9.231, 1.606, 18.024], [2.172, 8.13, 21.814], [0.409, 3.197, 23.63], [3.921, 7.016, 22.101], [5.667, 5.61, 21.615], [0.387, 1.535, 20.011], [4.027, 1.496, 19.9], [7.426, 0.39, 23.566], [5.72, 0.134, 19.369], [3.917, 3.201, 23.628], [0.416, 0.388, 23.572], [3.915, 1.766, 22.103], [0.232, 9.543, 19.38], [0.421, 7.014, 22.108], [9.159, 5.517, 19.464], [7.413, 3.2, 23.625], [7.336, 6.745, 19.925], [5.514, 6.665, 18.007], [7.094, 0.144, 14.65], [2.173, 6.16, 13.56], [9.164, 4.349, 23.203], [2.287, 4.079, 17.844], [5.667, 5.32, 19.506], [2.16, 0.353, 21.618], [9.14, 0.324, 19.545], [4.79, -0.018, 11.187], [7.43, 2.857, 18.101], [2.163, 4.348, 23.203], [2.147, 0.089, 19.516], [5.665, 2.881, 21.808], [0.561, 7.97, 18.167], [3.914, 5.64, 23.569], [0.411, 1.763, 22.101], [3.928, 8.449, 23.629], [7.189, 7.873, 17.955], [2.276, 6.74, 17.95], [5.666, 4.35, 23.197], [7.421, 8.449, 23.627], [5.672, 8.133, 21.806], [3.935, 8.078, 18.379], [5.57, 3.928, 17.946], [9.164, 5.609, 21.622], [2.197, 5.359, 19.52], [9.25, 4.18, 17.798], [9.174, 9.602, 23.198], [9.175, 8.131, 21.814], [0.508, 6.773, 19.931], [7.478, 4.275, 19.592], [9.146, 7.094, 18.166], [0.426, 8.446, 23.635], [5.528, 9.22, 17.845], [3.895, 2.776, 18.315], [0.456, 2.824, 18.294], [7.417, 1.765, 22.097], [5.674, 9.598, 23.198], [7.635, 9.567, 19.11], [3.97, 9.507, 19.816], [5.669, 0.357, 21.615], [7.412, 5.642, 23.575], [7.421, 7.016, 22.102], [3.918, 0.39, 23.571], [2.162, 2.877, 21.818], [9.17, 0.356, 21.611], [2.158, 5.605, 21.619], [2.095, 1.566, 18.239], [3.887, 4.194, 19.814], [3.876, 6.766, 19.982], [5.695, 1.458, 17.794], [0.415, 5.638, 23.58], [2.173, 9.599, 23.203], [7.358, 1.513, 19.913], [9.163, 2.884, 21.809], [5.772, 1.693, 15.364], [7.558, 2.951, 16.098], [2.42, 5.9, 15.846], [1.822, 0.56, 13.594], [7.277, 7.811, 16.035], [6.304, 3.935, 12.934], [0.431, 4.269, 19.698], [5.808, 8.657, 14.714], [3.285, 1.765, 16.104], [3.546, 3.753, 12.786], [9.831, 0.093, 14.444], [-0.209, 7.392, 15.579], [3.178, 0.218, 15.577], [6.361, 8.529, 10.436], [5.394, 3.049, 13.771], [1.938, 2.041, 13.856], [0.226, 6.033, 16.106], [10.205, 4.819, 13.606], [2.287, 9.246, 17.962], [3.742, 7.617, 15.352], [9.382, 4.136, 15.591], [1.112, 5.216, 13.06], [7.801, 4.136, 13.142], [1.848, 10.112, 14.9], [0.323, 9.792, 15.283], [0.004, 8.724, 16.385], [2.694, 8.264, 13.552]]}, "notes_on_the_results": {"known_limit": "Where our DFT code holds a lanthanide's 4f shell in the core, it uses pslibrary's PAW files with an added f projector. That projector was set by agreement with VASP, so a repeat in VASP isn't wholly independent. "}, "run_times": ["melt and quench of 2 cells with the learned potential PET-MAD, 64 runs (171 atoms): 2,297 to 5,352 s each on 4 vCPUs (AMD EPYC, Intel Xeon).", "r²SCAN relaxation in our DFT code, 128 runs (171 atoms): 134 to 730 s each on 16 vCPUs (AMD EPYC, Intel Xeon).", "HSE06 single point in our DFT code, 4 runs (171 atoms): 404 to 484 s each on 16 vCPUs (AMD EPYC)."]}